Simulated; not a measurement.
{"formula": "Pd2RuTe2", "space_group": "Ibam", "property": "orbital make-up of the electronic states", "method": {"name": "r²SCAN, with Löwdin's projections of the states", "program": "our DFT code", "known_error": "In our tests on 61 crystals, our DFT code and VASP agreed within 0.05 eV on a centre and 1 point on a share nine times in ten, but another choice of orbitals often changes a share by 10 to 60% of itself, and typically moves a centre by 0.1 eV, or by 0.3 for an early metal's d and 0.7 for a metal's p."}, "notes": ["Our DFT code projects the states on free atoms' orbitals, made orthogonal by Löwdin's method, and our own script averages over energy, so counts and shares are approximate.", "A shell's centre is the mean energy of the middle 80% of its filled states, over all its element's atoms, and its marks are the means around their 10% and 90% points. Its count includes its share of the bonds, so a formally empty shell has one too.", "Energies are from the Fermi level, and states are counted down to −12 eV, or −17 for Te 5s and Te 5p. A shell may have gaps between its marks, so its centre is a mean and needn't be a level. Weight in a distant band can pull a mark far out, and the centre too.", "Densities of states are of both spins, and are converged to about 5%, except beside narrow peaks and in dips. Those at the Fermi level are averaged over about 0.1 eV, so beside a steep edge they take in its tail.", "The rest of the states lies in shells that aren't named, such as most elements' outer s, or in no orbital, as between the atoms. Most metals' empty p shells aren't projected on, so their neighbours' counts and shares take in part of that weight.", "These states are calculated without spin–orbit coupling, which would split Te 5p."], "values": {"filled_shells": {"Pd 4d": {"electrons_per_atom": 9.3, "centre_eV": -2.79, "lower_mark_eV": -4.8, "upper_mark_eV": -1.3}, "Ru 4d": {"electrons_per_atom": 7.4, "centre_eV": -2.46, "lower_mark_eV": -5.2, "upper_mark_eV": -0.6}, "Te 5s": {"electrons_per_atom": 1.7, "centre_eV": -12.22, "lower_mark_eV": -13.1, "upper_mark_eV": -6.2}, "Te 5p": {"electrons_per_atom": 4.0, "centre_eV": -4.38, "lower_mark_eV": -6.2, "upper_mark_eV": -1.1}}, "states_at_the_fermi_level_per_eV_per_atom": 0.47, "mean_states_per_eV_per_atom_in_ranges_from_the_fermi_level": {"−1.5 to 0 eV": 0.87, "−0.3 to 0 eV": 0.52, "0 to 0.3 eV": 0.48, "0 to 1.5 eV": 0.43}, "shares_at_the_fermi_level_percent": {"Ru 4d": 34, "Pd 4d": 28, "Te 5p": 28, "Te 5s": 2, "the rest": 8}, "states_at_the_fermi_level_per_eV_per_atom_of_its_element": {"Pd 4d": 0.33, "Ru 4d": 0.79, "Te 5s": 0.024, "Te 5p": 0.33}}, "structure": {"cell": {"a": 6.346, "b": 11.032, "c": 5.571}, "sites": [["Pd", "8j", 0.1323, 0.394, 0], ["Ru", "4a", 0, 0, 0.25], ["Te", "8j", 0.2239, 0.1471, 0]], "relaxed_in": "r²SCAN", "starting_structure": "a calculated one from the Alexandria database"}, "ground_state": {"method": "r²SCAN", "program": "our DFT code", "energy_above_hull_meV_per_atom": 84, "magnetic_order": "none"}, "notes_on_the_results": {"notes": ["Within 1.5 eV of the Fermi level the density of states, per eV and atom and averaged over about 0.1 eV, is highest (1.39) at −1.45 eV. Within 1.5 eV of the Fermi level it is lowest (0.31) at +0.40 eV."]}, "run_times": {"this_property": ["Our DFT code, r²SCAN single point with density of states (10 atoms, 7×7×7 k-mesh, 13×13×13 k-mesh for the density of states): 26 s on 16 vCPUs (AMD EPYC)."]}}